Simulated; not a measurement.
{"formula": "BiCu3S4", "space_group": "I-42m", "property": "shifts of the vibrations at Γ with pressure", "method": {"name": "harmonic modes at Γ, from force constants by perturbation theory in r²SCAN, in cells with 2% less and more volume, with the shape and atoms relaxed", "program": "The DFT code, with our own scripts for the modes and their slopes", "known_error": "In our only test on a metal, Sb, the slope was nearly twice the measured one, while in 14 insulators without moments, half of 62 measured slopes, all under 10 cm⁻¹ per GPa, were met within 0.4."}, "notes": ["A Grüneisen parameter is −d ln ν/d ln V, and a slope is that times the frequency over the bulk modulus, both at zero pressure and 0 K.", "In our tests, two codes' Grüneisen parameters differed by up to 0.15 for lines above 170 cm⁻¹, and mostly by up to 0.4 for those from 90 to 150, and none under 90 was compared. For a line near 90 cm⁻¹ that pressure softens fast, they were −5.9 and −4.4.", "In our tests on 20 non-magnetic metals in r²SCAN, 1.5 times the k-points along each axis changed the highest line's Grüneisen parameter by 3% or less in 18, and by 10 and 14% in the other two.", "The k-points can move a metal's low modes far: in our tests a denser mesh raised one by half in one metal, and made a large imaginary one real in another.", "The vibrations are calculated without spin–orbit coupling, which can shift them with such heavy atoms."], "caution": "Some of these results are doubtful; see the notes after them.", "values": {"highest_mode_slope_cm-1_per_GPa": 6.9, "highest_mode_gruneisen_parameter": 1.74, "least_gruneisen_parameter_of_modes_from_50_cm-1": -1.4, "modes": [{"frequency_cm-1": 70, "symmetry": "E", "allowed_in": "Raman and infrared", "gruneisen_parameter": -1.4, "slope_cm-1_per_GPa": -1.3, "kinetic_energy_and_motion": "Bi 41%, Cu 39%, S 19%"}, {"frequency_cm-1": 77, "symmetry": "B2", "allowed_in": "Raman and infrared", "gruneisen_parameter": -0.8, "slope_cm-1_per_GPa": -0.8, "kinetic_energy_and_motion": "Bi 45%, Cu 40%, S 16%"}, {"frequency_cm-1": 94, "symmetry": "E", "allowed_in": "Raman and infrared", "gruneisen_parameter": -0.1, "slope_cm-1_per_GPa": -0.1, "kinetic_energy_and_motion": "Cu 85%"}, {"frequency_cm-1": 99, "symmetry": "B1", "allowed_in": "Raman", "gruneisen_parameter": 0.2, "slope_cm-1_per_GPa": 0.3, "kinetic_energy_and_motion": "Cu 90%"}, {"frequency_cm-1": 149, "symmetry": "E", "allowed_in": "Raman and infrared", "gruneisen_parameter": 2.1, "slope_cm-1_per_GPa": 4.2, "kinetic_energy_and_motion": "Cu 97%"}, {"frequency_cm-1": 154, "symmetry": "B2", "allowed_in": "Raman and infrared", "gruneisen_parameter": 1.9, "slope_cm-1_per_GPa": 4.0, "kinetic_energy_and_motion": "Cu 96%"}, {"frequency_cm-1": 241, "symmetry": "B2", "allowed_in": "Raman and infrared", "gruneisen_parameter": 1.92, "slope_cm-1_per_GPa": 6.2, "kinetic_energy_and_motion": "S 73%, Cu 19%; stretches Cu–S"}, {"frequency_cm-1": 242, "symmetry": "E", "allowed_in": "Raman and infrared", "gruneisen_parameter": 1.77, "slope_cm-1_per_GPa": 5.7, "kinetic_energy_and_motion": "S 85%"}, {"frequency_cm-1": 244, "symmetry": "E", "allowed_in": "Raman and infrared", "gruneisen_parameter": 2.29, "slope_cm-1_per_GPa": 7.4, "kinetic_energy_and_motion": "S 71%, Cu 26%; stretches Cu–S"}, {"frequency_cm-1": 261, "symmetry": "A1", "allowed_in": "Raman", "gruneisen_parameter": 0.96, "slope_cm-1_per_GPa": 3.3, "kinetic_energy_and_motion": "S 100%"}, {"frequency_cm-1": 272, "symmetry": "B1", "allowed_in": "Raman", "gruneisen_parameter": 2.11, "slope_cm-1_per_GPa": 7.6, "kinetic_energy_and_motion": "S 90%; stretches Cu–S"}, {"frequency_cm-1": 277, "symmetry": "B2", "allowed_in": "Raman and infrared", "gruneisen_parameter": 1.9, "slope_cm-1_per_GPa": 7.0, "kinetic_energy_and_motion": "S 85%; stretches Cu–S"}, {"frequency_cm-1": 277, "symmetry": "A2", "allowed_in": "neither Raman nor infrared", "gruneisen_parameter": 1.79, "slope_cm-1_per_GPa": 6.6, "kinetic_energy_and_motion": "S 100%; stretches Cu–S"}, {"frequency_cm-1": 287, "symmetry": "E", "allowed_in": "Raman and infrared", "gruneisen_parameter": 2.19, "slope_cm-1_per_GPa": 8.4, "kinetic_energy_and_motion": "S 87%; stretches Cu–S"}, {"frequency_cm-1": 296, "symmetry": "A1", "allowed_in": "Raman", "gruneisen_parameter": 1.74, "slope_cm-1_per_GPa": 6.9, "kinetic_energy_and_motion": "S 100%; stretches Cu–S"}], "bulk_modulus_GPa": 75, "percent_change_of_axes_for_1_percent_of_volume": {"a": 0.32, "c": 0.37}}, "structure": {"cell": {"a": 5.478, "c": 10.772}, "sites": [["Bi", "2a", 0, 0, 0], ["Cu", "2b", 0, 0, 0.5], ["Cu", "4d", 0, 0.5, 0.25], ["S", "8i", 0.2212, 0.2212, 0.3613]], "relaxed_in": "r²SCAN", "starting_structure": "a guess, made by putting other elements into another crystal's structure, and relaxing or resizing it with learned potentials"}, "ground_state": {"method": "r²SCAN", "program": "dft", "energy_above_hull_meV_per_atom": 35, "magnetic_order": "none"}, "notes_on_the_results": {"notes": ["If it's really a metal, free electrons largely hide the infrared lines.", "A separate calculation of its harmonic spectrum, by frozen waves, found no imaginary mode at its own wavevectors."]}, "run_times": {"this_property": ["r²SCAN relaxation in a fixed cell, 5 runs (8 atoms, 600 k-points): from 7 s (1 step) to 17 s (3 steps) on 16 vCPUs (AMD EPYC), summing to 61 s.", "r²SCAN DFPT Γ-point phonons with their ground state, 3 runs (8 atoms, 600 k-points): 11 to 14 min each on 16 vCPUs (AMD EPYC), summing to 35 min.", "Together these used 9.7 vCPU-hours."]}}